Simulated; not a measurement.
{"formula": "Sr2AuSi2", "space_group": "C2/m", "property": "optical response and colour of a metal", "method": {"name": "r²SCAN", "program": "dft", "known_error": "In our tests on 21 metals, its reflectance near 633 nm missed the measured one by 4 percentage points in the median, but by 19 to 28 in copper, TiN and AuAl₂, and in an earlier test by 38 in VN."}, "notes": ["The spectrum is that of independent particles, without local fields or spin–orbit coupling. The free electrons' damping isn't calculated, but taken as 0.1 eV. The transitions between bands are smeared by 0.1 eV, and their lifetimes, which would smooth peaks and dips, are left out.", "A reflectance is a flat surface's at normal incidence, and the colour is that of its mirror reflection in daylight. They and ε are means over polarisations. The film is free-standing and has that mean ε, and the sunlight is AM1.5G. The sphere is far smaller than the wavelength, and a value for a range is a mean over photon energy. The dip is the lowest clear local minimum from 390 to 750 nm, and its place is only rough.", "r²SCAN puts the filled d bands of Au too high, so any transitions from them begin too low, in a true metal by some tenths of an eV.", "The lowest plasmon is taken as the first energy at which ε₁ rises through zero with an ε₂ under 2, or under 5 if that zero is sharp. The strongest peak of energy loss can lie far higher. Over 8 eV ε₁ often grazes zero, so the plasmon can be many eV wide, and another zero could have counted. Its energy hasn't been tested against measurement."], "structure": {"cell": {"a": 11.566, "b": 4.448, "c": 11.155, "beta": 116.22}, "sites": [["Sr", "4i", 0.1043, 0, 0.4013], ["Sr", "4i", 0.2828, 0, 0.8475], ["Au", "4i", 0.444, 0, 0.1828], ["Si", "4i", 0.0336, 0, 0.9157], ["Si", "4i", 0.401, 0, 0.3957]], "relaxed_in": "r²SCAN", "starting_structure": "a calculated one from the Alexandria database"}, "values": {"unscreened_plasma_energy_of_free_electrons_eV": 2.48, "least_unscreened_plasma_energy_over_polarisations_eV": 1.52, "polarisation_of_plasmon_and_onset": "in the direction in which the crystal conducts best", "lowest_plasmon_eV": 12.5, "interband_onset_eV": null, "reflectance_percent": {"450 nm": 41, "550 nm": 42, "633 nm": 38, "650 nm": 37}, "permittivity_at_633_nm": {"ε1": 7.8, "ε2": 11}, "dip_in_reflectance": {"wavelength_nm": 680, "reflectance_percent": 36}, "interband_ε2": {"0.5 eV": 17, "0.75 eV": 13, "1 eV": 17, "1.25 eV": 13, "1.5 eV": 12, "2 eV": 12, "3 eV": 11, "5 eV": 6.4}, "colour_CIELAB": {"L*": 70, "a*": -2, "b*": 0, "C*": 2}, "sunlight_absorbed_by_an_opaque_piece_percent": 57, "daylight_through_a_10_nm_film_percent": 33, "width_of_hyperbolic_range_eV": 0.08, "absorption_of_a_small_sphere_in_water_um2_per_um3": {"400 to 700 nm": 15, "700 to 1350 nm": 7.4}, "mean_interband_ε2_from_800_to_2500_nm": 14}, "ground_state": {"method": "r²SCAN", "program": "dft", "energy_above_hull_meV_per_atom": 49, "magnetic_order": "none"}, "notes_on_the_results": {"notes": ["The free electrons' plasma energy is 2.48 eV (3.4 along b, 2.2 at 15° from c and 1.5 at 42° from a). The plasmon is given for light polarised in the direction in which the crystal conducts best. That polarisation's ε₁ first rises through zero at 1.14 eV, but with an ε₂ of 9.4 that is too damped to count as a plasmon. The lowest zero that is sharp, or has little loss, is the plasmon at 12.50 eV.", "Up to 8 eV, the mean ε₂ of the transitions between bands has a local peak of 13 at 2.2 eV. For light polarised in the direction in which the crystal conducts best, the ε₂ of the transitions between bands is already over 1 at 0.3 eV, the lowest energy that is looked at, so no onset is given. A clear window, in which it stays under 1 just above the plasmon, is looked for only where the plasmon lies under 5 eV.", "At 633 nm, depending on the polarisation, the reflectance runs from 35 to 42%, a contrast of 7 points.", "The absorption of a small sphere of it in water has no strong, clear peak between 0.5 and 5 eV, but rises to 67 μm² per μm³ by 5 eV. The sphere's plasmon needs ε₁ near −3.5 and a small ε₂.", "From 0.63 eV to 0.71 eV the crystal is hyperbolic: ε₁ is negative for one polarisation and positive for another, and in both larger in size than ε₂. The loss matters least at 0.65 eV, where ε is −19 + 12i along b and 13 + 8.8i at 41° from a. Its lower end is set by the positive ε₁, and just beyond it ε is 13 + 14i at 52° from a. Its upper end is set by the negative ε₁, and just beyond it ε is −11 + 12i along b."]}, "run_times": {"this_property": ["r²SCAN single point with independent-particle optics (10 atoms, 240 k-points, 120-point k-mesh for the optics, 140 bands, k·p interpolation between the k-points): 68 s on 16 vCPUs (Intel Xeon)."]}}